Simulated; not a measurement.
{"formula": "C14H15N3O", "space_group": "P2_1", "property": "Bader charges", "method": {"name": "r²SCAN+rVV10, with Bader's analysis of the density", "program": "our DFT code", "known_error": "In our tests on over 100 crystals, our DFT code's and VASP's mean charges of an element differed by 0.01 e in the median, and by about 0.3 e at most, in perchlorates, where our DFT code's match a calculation with all the electrons."}, "notes": ["Sites are numbered by element in the order of the structure's list, and are given only where an element's atoms differ by 0.05 e or more.", "A Bader charge is not an oxidation state: in a salt it's usually smaller, and in an alloy it also counts how the atoms share the space.", "Our own script averages the atoms' charges, and gives any maximum of the density on a bond between two like atoms of a non-metal or metalloid to those atoms.", "The remaining notes are on the crystal's structure and ground state.", "In a crystal of molecules, the gap in r²SCAN+rVV10 was typically 35 to 45% narrower than by G₀W₀ in our tests."], "values": {"mean_charges_e": {"C": 0.25, "H": 0.11, "O": -1.3, "N": -1.29}, "charges_of_unlike_sites_e": {"C1": 0.38, "C2": -0.04, "C3": 1.98, "C4": -0.04, "C5": -0.03, "C6": -0.06, "C7": -0.06, "C8": 0.4, "C9": 0.55, "C10": 0.54, "C11": -0.05, "C12": -0.04, "C13": -0.05, "C14": -0.03, "H1": 0.04, "H2": 0.03, "H3": 0.12, "H4": 0.05, "H5": 0.48, "H6": 0.06, "H7": 0.07, "H8": 0.05, "H9": 0.49, "H10": 0.05, "H11": 0.05, "H12": 0.08, "H13": 0.08, "H14": 0.04, "H15": 0.04}, "mean_basin_volumes_Å3": {"C": 10.0, "H": 6.0, "O": 16.3, "N": 14.5}}, "structure": {"cell": {"a": 4.554, "b": 23.707, "c": 5.616, "beta": 106.26}, "sites": [["C", "2a", -0.0057, 0, 0.4592], ["C", "2a", 0.1432, 0.2615, 0.6421], ["C", "2a", 0.1654, 0.9346, 0.8122], ["C", "2a", 0.1956, 0.2338, 0.8686], ["C", "2a", 0.2333, 0.5472, 0.5711], ["C", "2a", 0.2382, 0.582, 0.3721], ["C", "2a", 0.309, 0.3097, 0.6221], ["C", "2a", 0.2945, 0.8831, 0.2025], ["C", "2a", 0.3258, 0.128, 0.3616], ["C", "2a", 0.4523, 0.5563, 0.7965], ["C", "2a", 0.4144, 0.2548, 0.0742], ["C", "2a", 0.4209, 0.8032, 0.9458], ["C", "2a", 0.4627, 0.6232, 0.4063], ["C", "2a", 0.4708, 0.8309, 0.1717], ["H", "2a", 0.0272, 0.7455, 0.5197], ["H", "2a", 0.0209, 0.4814, 0.7224], ["H", "2a", 0.0675, 0.5775, 0.1936], ["H", "2a", 0.0685, 0.1959, 0.8842], ["H", "2a", 0.1518, 0.4029, 0.0291], ["H", "2a", 0.17, 0.8746, 0.3391], ["H", "2a", 0.2272, 0.0158, 0.5353], ["H", "2a", 0.1426, 0.159, 0.3304], ["H", "2a", 0.2761, 0.4563, 0.3457], ["H", "2a", 0.2693, 0.3309, 0.4443], ["H", "2a", 0.2512, 0.8195, 0.7847], ["H", "2a", 0.4539, 0.5299, 0.9555], ["H", "2a", 0.4775, 0.6507, 0.256], ["H", "2a", 0.4582, 0.9168, 0.279], ["H", "2a", 0.456, 0.2339, 0.252], ["O", "2a", 0.4416, 0.9405, 0.8255], ["N", "2a", 0.0626, 0.4581, 0.3697], ["N", "2a", 0.0741, 0.9029, -0.02], ["N", "2a", 0.3302, 0.0958, 0.1681]], "relaxed_in": "r²SCAN+rVV10", "starting_structure": "a measured one from the Crystallography Open Database"}, "ground_state": {"method": "r²SCAN+rVV10", "program": "our DFT code", "energy_above_hull_meV_per_atom": 157, "magnetic_order": "none"}, "run_times": {"this_property": ["Our DFT code, r²SCAN+rVV10 single point with Bader charges (66 atoms, 60 k-points): 46 s on 16 vCPUs (AMD EPYC)."]}}